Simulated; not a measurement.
{"material": "V₃Sb on 3C-SiC(001)", "family": "contacts to silicon carbide", "design": {"semiconductor": "3C-SiC", "face": "(001)", "contact": "V3Sb"}, "name": "V₃Sb on 3C-SiC(001)", "semiconductor": "3C-SiC", "semiconductor_face": "(001)", "contact": "V3Sb", "contact_structure": "relaxed from COD 1538993", "contact_space_group": "Pm-3n", "spin": "none, so any magnetic order is left out", "terminating_element": null, "segregated_element": null, "method": "Periodic cells of alternating semiconductor and contact, each with two interfaces and its own orientation of the contact, which takes the strain. The learned potential PET-MAD chose each cell's endings and arrangement. Our DFT code then relaxed all but the semiconductor's middle in r²SCAN (PAW, 480 eV). A barrier joins r²SCAN's Fermi level to the bulk's HSE06 band edges through the electrostatic potential in that middle, with spin–orbit coupling in the valence edge. It and the interface energy are means of the cell's two interfaces. The interface energy is against the bulk semiconductor and the strained contact, whose strain energy is the learned potential's, at the chemical potentials given, which are in the middle of any range that is left free, and against the pure element for any added atoms. That with no reservoir has each cell at the potentials that favour it least, of those that the two crystals allow. A relaxation has settled once its forces are under 0.12 eV/Å and the next step promises under 0.03 eV, or once they are under 0.35 eV/Å and two steps have gained under 0.03 eV.", "check_against_measurements": {"summary": "This method failed its comparison with measurements on such contacts. Against 8 published barriers of cleanly laid or reacted contacts on bare 6H-SiC, it was 0.39 eV off (root mean square), and 0.18 eV too high on average. Seven more, on oxygen-covered 3C-SiC, were 0.71 eV too low. Over all 15, the difference between two contacts was 0.51 eV off, which is worse than the 0.41 eV of predicting none, and had the right sign in only 12 of 23 pairs that differ by 0.2 eV or more. Most compounds, and interface energies, are unchecked. The calculated gaps are 0.11 to 0.14 eV under the measured ones in Hara's thesis (Kyoto University). So these values are this method's, and aren't known to be a real contact's.", "properties": {}}, "notes": ["with one cell, the barrier is that of the arrangement found, and another search could give a different one", "every interface is clean and at 0 K; the search lets the outer 3 to 4 Å of each crystal mix, which for a reactive metal can take up most or all of the contact, as that may be only 11 Å thick", "the search is short and can miss the lowest arrangement, and the barriers have no image lowering or band bending", "the k-mesh is shifted to leave out the zone's centre, so states at a band's very edge aren't sampled; a negative barrier means that the Fermi level lies in the band, and its size is rough", "VASP supplied the band edges' small steps from the k-mesh to the true extrema, and the spin–orbit shift"], "electron_barrier_eV": 0.48, "hole_barrier_eV": 1.74, "hse06_band_gap_eV": 2.22, "interface_energy_J_per_m2": 2.4, "interface_energy_with_no_reservoir_J_per_m2": 2.64, "values_are": "means over the cells", "cells_without_a_result": 0, "barrier_standard_error_eV": 0.27, "barrier_standard_error_is": "from the 0.27 eV by which such a contact's cells usually scatter", "chemical_potentials_against_the_elements_eV": {"Si": -0.36, "C": -0.36, "V": -0.19, "Sb": -0.56}, "cells": [{"contact_face": "(100)", "contact_strains_percent": [-0.8, -0.8], "area_angstrom2": 47.4, "formula": "C50Sb10Si54V30", "electron_barrier_eV": 0.48, "hole_barrier_eV": 1.74, "interface_energy_J_per_m2": 2.4, "rough_electron_barriers_at_the_semiconductors_upper_and_lower_faces_from_the_field_in_its_middle_eV": [0.56, 0.4], "k_mesh": [4, 4, 1], "largest_force_eV_per_angstrom": 0.104, "relaxation_settled": true, "thickest_mixed_layer_angstrom": 0.0, "contact_atoms": 40, "contact_atoms_over_3.6_angstrom_from_the_semiconductors": 25, "structure_from_the_learned_potential": {"lattice_angstrom": [[3.079, 6.157, 0.0], [-6.157, 3.079, 0.0], [-0.003, 1.529, 35.97]], "species": ["Sb", "Sb", "V", "V", "V", "V", "V", "V", "V", "V", "V", "V", "Sb", "Sb", "Si", "Si", "Si", "Si", "Si", "C", "C", "C", "C", "C", "Si", "Si", "Si", "Si", "Si", "C", "C", "C", "C", "C", "Si", "Si", "Si", "Si", "Si", "C", "C", "C", "C", "C", "Si", "Si", "Si", "Si", "Si", "C", "C", "C", "C", "C", "Si", "Si", "Si", "Si", "Si", "C", "C", "C", "C", "C", "Si", "Si", "Si", "Si", "Si", "C", "C", "C", "C", "C", "Si", "Si", "Si", "Si", "Si", "C", "C", "C", "C", "C", "Si", "Si", "Si", "Si", "Si", "C", "C", "C", "C", "C", "Si", "Si", "Si", "Si", "Si", "C", "C", "C", "C", "C", "Si", "Si", "Si", "Si", "Si", "C", "C", "C", "C", "C", "Si", "Si", "Si", "Si", "V", "V", "Sb", "Sb", "V", "V", "V", "V", "V", "V", "V", "V", "Sb", "Sb", "V", "V", "V", "V", "V", "V", "Sb", "Sb", "V", "V", "V", "V"], "cartesian_positions_angstrom": [[-0.761, 0.772, -14.964], [-2.316, 5.388, -14.967], [-4.236, 3.473, -14.938], [1.158, 2.687, -14.939], [-0.38, 7.312, -14.926], [0.381, 5.003, -14.928], [-1.538, 3.082, -13.664], [-3.075, 7.698, -13.645], [1.184, 6.531, -12.579], [-1.181, 5.785, -12.585], [0.31, 1.212, -12.514], [-3.382, 4.949, -12.511], [-3.823, 2.326, -12.457], [0.749, 3.833, -12.462], [-1.236, 1.504, -10.433], [-1.848, 4.661, -10.431], [-4.615, 4.622, -10.323], [-1.915, 7.654, -10.235], [1.913, 4.671, -10.237], [-1.541, 3.084, -9.38], [-4.612, 3.065, -9.233], [1.563, 6.201, -9.231], [-1.562, 6.123, -9.232], [1.532, 3.103, -9.235], [-3.06, 3.048, -8.205], [-0.02, 3.116, -8.206], [0.0, 6.161, -8.193], [-3.093, 6.145, -8.125], [-6.143, 3.1, -8.124], [0.007, 7.692, -7.094], [-0.009, 4.63, -7.096], [-3.073, 4.589, -7.088], [-0.006, 1.577, -7.087], [-3.081, 7.701, -7.061], [-4.618, 4.62, -5.993], [-1.538, 4.617, -5.99], [-1.541, 1.545, -5.99], [-1.533, 7.699, -5.988], [1.529, 4.62, -5.987], [-4.619, 3.082, -4.902], [1.54, 3.079, -4.902], [1.538, 6.161, -4.902], [-1.54, 3.08, -4.9], [-1.538, 6.158, -4.902], [0.0, 6.157, -3.81], [-3.079, 3.079, -3.81], [-3.079, 6.157, -3.81], [0.0, 0.0, -3.81], [0.0, 3.079, -3.81], [-3.079, 1.539, -2.721], [-3.079, 4.618, -2.721], [-3.079, 7.696, -2.721], [0.0, 1.539, -2.721], [0.0, 4.618, -2.721], [1.539, 4.618, -1.633], [-1.539, 1.539, -1.633], [-1.539, 4.618, -1.633], [-1.539, 7.696, -1.633], [-4.618, 4.618, -1.633], [1.539, 6.157, -0.544], [-1.539, 3.079, -0.544], [-1.539, 6.157, -0.544], [-4.618, 3.079, -0.544], [1.539, 3.079, -0.544], [-3.079, 6.157, 0.544], [0.0, 0.0, 0.544], [0.0, 3.079, 0.544], [0.0, 6.157, 0.544], [-3.079, 3.079, 0.544], [-3.079, 7.696, 1.633], [0.0, 1.539, 1.633], [0.0, 4.618, 1.633], [-3.079, 1.539, 1.633], [-3.079, 4.618, 1.633], [-1.539, 4.618, 2.721], [-1.539, 7.696, 2.721], [-4.618, 4.618, 2.721], [1.539, 4.618, 2.721], [-1.539, 1.539, 2.721], [-1.539, 6.157, 3.81], [-4.618, 3.079, 3.81], [1.539, 3.079, 3.81], [1.539, 6.157, 3.81], [-1.539, 3.079, 3.81], [-0.0, 3.076, 4.897], [0.001, 6.154, 4.899], [-3.079, 3.078, 4.899], [-3.077, 6.156, 4.897], [0.0, -0.002, 4.902], [0.002, 4.613, 5.989], [-3.079, 4.618, 5.988], [-3.079, 1.537, 5.989], [-3.075, 7.691, 5.992], [-0.004, 1.54, 5.992], [-1.539, 4.614, 7.075], [-4.619, 4.623, 7.078], [1.541, 4.604, 7.08], [-1.533, 7.692, 7.081], [-1.545, 1.536, 7.081], [-4.614, 3.087, 8.162], [1.536, 6.14, 8.162], [-1.528, 6.147, 8.172], [-1.55, 3.08, 8.172], [1.538, 3.073, 8.191], [-3.078, 9.23, 9.216], [-3.051, 6.132, 9.27], [-0.028, 3.092, 9.272], [-3.087, 3.101, 9.276], [0.009, 6.124, 9.275], [-0.0, 7.69, 10.284], [-3.049, 7.721, 10.332], [-0.03, 1.503, 10.335], [-3.035, 4.622, 10.396], [-0.044, 4.604, 10.397], [1.526, 4.345, 11.351], [-4.601, 4.881, 11.355], [-1.496, 7.386, 11.38], [-1.585, 1.828, 11.383], [-1.54, 4.62, 11.907], [-3.076, 9.227, 12.286], [-3.801, 3.751, 13.664], [0.72, 5.47, 13.664], [-3.484, 6.539, 13.637], [0.396, 2.68, 13.64], [-1.837, 1.946, 13.739], [-1.246, 7.272, 13.738], [3.077, 6.15, 14.834], [-1.54, 4.612, 14.814], [0.378, 6.543, 16.143], [-4.233, 4.982, 16.082], [-0.755, 2.307, 16.134], [-2.33, 6.913, 16.132], [1.147, 4.238, 16.082], [-3.464, 2.677, 16.143], [-1.541, 4.611, 17.31], [3.077, 6.149, 17.338], [0.385, 2.685, 18.574], [-1.156, 7.305, 18.571], [0.767, 5.375, 18.575], [-3.85, 3.843, 18.576], [-3.466, 6.533, 18.574], [-1.925, 1.914, 18.574], [-1.541, 4.61, 19.84], [3.076, 6.15, 19.85]]}, "structure_relaxed_in_r2scan": {"lattice_angstrom": [[3.079, 6.157, 0.0], [-6.157, 3.079, 0.0], [-0.006, 1.531, 35.94]], "species": ["Sb", "Sb", "V", "V", "V", "V", "V", "V", "V", "V", "V", "V", "Sb", "Sb", "Si", "Si", "Si", "Si", "Si", "C", "C", "C", "C", "C", "Si", "Si", "Si", "Si", "Si", "C", "C", "C", "C", "C", "Si", "Si", "Si", "Si", "Si", "C", "C", "C", "C", "C", "Si", "Si", "Si", "Si", "Si", "C", "C", "C", "C", "C", "Si", "Si", "Si", "Si", "Si", "C", "C", "C", "C", "C", "Si", "Si", "Si", "Si", "Si", "C", "C", "C", "C", "C", "Si", "Si", "Si", "Si", "Si", "C", "C", "C", "C", "C", "Si", "Si", "Si", "Si", "Si", "C", "C", "C", "C", "C", "Si", "Si", "Si", "Si", "Si", "C", "C", "C", "C", "C", "Si", "Si", "Si", "Si", "Si", "C", "C", "C", "C", "C", "Si", "Si", "Si", "Si", "V", "V", "Sb", "Sb", "V", "V", "V", "V", "V", "V", "V", "V", "Sb", "Sb", "V", "V", "V", "V", "V", "V", "Sb", "Sb", "V", "V", "V", "V"], "cartesian_positions_angstrom": [[-0.759, 0.774, -14.954], [-2.315, 5.387, -14.954], [-4.233, 3.489, -14.942], [1.158, 2.672, -14.942], [-0.384, 7.298, -14.909], [0.388, 5.021, -14.909], [-1.538, 3.08, -13.663], [-3.077, 7.698, -13.614], [1.162, 6.494, -12.589], [-1.16, 5.825, -12.586], [0.321, 1.23, -12.488], [-3.397, 4.931, -12.487], [-3.811, 2.333, -12.484], [0.735, 3.828, -12.484], [-1.201, 1.483, -10.43], [-1.879, 4.674, -10.43], [-4.617, 4.618, -10.301], [-1.915, 7.648, -10.239], [1.914, 4.666, -10.238], [-1.539, 3.078, -9.394], [-4.615, 3.054, -9.22], [1.558, 6.193, -9.226], [-1.558, 6.121, -9.226], [1.536, 3.103, -9.219], [-3.056, 3.038, -8.206], [-0.023, 3.119, -8.206], [-0.0, 6.157, -8.186], [-3.089, 6.143, -8.116], [-6.146, 3.093, -8.117], [0.009, 7.688, -7.086], [-0.01, 4.626, -7.086], [-3.074, 4.585, -7.085], [-0.005, 1.572, -7.085], [-3.078, 7.696, -7.051], [-4.618, 4.618, -5.994], [-1.538, 4.616, -5.99], [-1.54, 1.542, -5.99], [-1.53, 7.697, -5.985], [1.53, 4.618, -5.985], [-4.619, 3.081, -4.901], [1.54, 3.077, -4.9], [1.538, 6.159, -4.9], [-1.539, 3.079, -4.899], [-1.538, 6.155, -4.9], [0.0, 6.157, -3.81], [-3.079, 3.079, -3.81], [-3.079, 6.157, -3.81], [0.0, 0.0, -3.81], [0.0, 3.079, -3.81], [-3.079, 1.539, -2.721], [-3.079, 4.618, -2.721], [-3.079, 7.696, -2.721], [0.0, 1.539, -2.721], [0.0, 4.618, -2.721], [1.539, 4.618, -1.633], [-1.539, 1.539, -1.633], [-1.539, 4.618, -1.633], [-1.539, 7.696, -1.633], [-4.618, 4.618, -1.633], [1.539, 6.157, -0.544], [-1.539, 3.079, -0.544], [-1.539, 6.157, -0.544], [-4.618, 3.079, -0.544], [1.539, 3.079, -0.544], [-3.079, 6.157, 0.544], [0.0, 0.0, 0.544], [0.0, 3.079, 0.544], [0.0, 6.157, 0.544], [-3.079, 3.079, 0.544], [-3.079, 7.696, 1.633], [0.0, 1.539, 1.633], [0.0, 4.618, 1.633], [-3.079, 1.539, 1.633], [-3.079, 4.618, 1.633], [-1.539, 4.618, 2.721], [-1.539, 7.696, 2.721], [-4.618, 4.618, 2.721], [1.539, 4.618, 2.721], [-1.539, 1.539, 2.721], [-1.539, 6.157, 3.81], [-4.618, 3.079, 3.81], [1.539, 3.079, 3.81], [1.539, 6.157, 3.81], [-1.539, 3.079, 3.81], [-0.001, 3.078, 4.898], [0.001, 6.156, 4.9], [-3.08, 3.08, 4.9], [-3.078, 6.158, 4.898], [0.0, -0.0, 4.903], [0.002, 4.615, 5.987], [-3.08, 4.62, 5.987], [-3.078, 1.539, 5.987], [-3.076, 7.693, 5.991], [-0.002, 1.543, 5.99], [-1.539, 4.618, 7.074], [-4.62, 4.628, 7.079], [1.542, 4.608, 7.08], [-1.533, 7.695, 7.081], [-1.544, 1.541, 7.081], [-4.615, 3.09, 8.157], [1.538, 6.146, 8.158], [-1.528, 6.151, 8.165], [-1.549, 3.084, 8.165], [1.539, 3.078, 8.193], [-3.078, 9.236, 9.21], [-3.043, 6.128, 9.273], [-0.035, 3.108, 9.274], [-3.086, 3.109, 9.267], [0.008, 6.126, 9.268], [0.0, 7.697, 10.266], [-3.044, 7.723, 10.329], [-0.033, 1.514, 10.331], [-3.032, 4.62, 10.393], [-0.045, 4.616, 10.394], [1.517, 4.357, 11.33], [-4.592, 4.878, 11.333], [-1.482, 7.443, 11.371], [-1.596, 1.792, 11.372], [-1.542, 4.617, 12.029], [-3.08, 9.235, 12.264], [-3.822, 3.751, 13.677], [0.737, 5.468, 13.679], [-3.479, 6.603, 13.596], [0.39, 2.615, 13.606], [-1.808, 2.034, 13.711], [-1.278, 7.184, 13.709], [3.075, 6.152, 14.817], [-1.544, 4.61, 14.794], [0.372, 6.558, 16.144], [-4.242, 5.004, 16.079], [-0.762, 2.302, 16.134], [-2.328, 6.919, 16.13], [1.153, 4.218, 16.082], [-3.462, 2.662, 16.145], [-1.544, 4.612, 17.307], [3.074, 6.15, 17.33], [0.398, 2.691, 18.561], [-1.144, 7.309, 18.559], [0.764, 5.379, 18.564], [-3.851, 3.845, 18.564], [-3.485, 6.533, 18.562], [-1.944, 1.914, 18.561], [-1.544, 4.612, 19.816], [3.074, 6.151, 19.817]]}}], "notes_on_the_results": {"notes": ["the search could add or remove atoms at the chemical potentials given, as if from a reservoir, and the interface energy includes what that gained; had the two crystals been their only source, with pure elements left over, the same cells would give 2.64 J/m², or less if those elements reacted in turn"]}, "run_times": ["structure search with the learned potential PET-MAD (144 atoms): 769 s on 16 vCPUs (AMD EPYC).", "r²SCAN relaxation in our DFT code (144 atoms): 143 s on 16 vCPUs (AMD EPYC).", "r²SCAN single point in our DFT code (144 atoms): 893 s on 16 vCPUs (Intel Xeon)."]}